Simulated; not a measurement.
{"formula": "SnS2", "space_group": "P6_3/mmc", "property": "effective masses", "method": {"name": "r²SCAN+rVV10 without spin–orbit coupling or phonons, as the bare bands' conductivity masses, averaged over each edge's carriers at 300 K", "program": "The DFT code and BoltzTraP2 26.3.1", "known_error": "In our tests against HSE06 with spin–orbit coupling, r²SCAN's mean masses were 8% off for the electrons of 12 semiconductors and 13% off for the holes of nine, which were mostly too light."}, "notes": ["A carrier's mass is the harmonic mean over directions.", "The distance to the next band is the least at one k-point, among the states within 0.1 eV of the edge.", "Coordinates of k are in the reciprocal axes of the conventional cell.", "The remaining notes are on the crystal's structure and ground state.", "The gap in r²SCAN+rVV10 is typically 20 to 30% too narrow, by our tests."], "caution": "Some of these results are doubtful; see the notes after them.", "structure": {"cell": {"a": 3.652, "c": 13.408}, "sites": [["Sn", "2a", 0, 0, 0], ["S", "4f", "1/3", "2/3", 0.1095]], "relaxed_in": "r²SCAN+rVV10", "starting_structure": "a calculated one from the Open Quantum Materials Database"}, "values": {"electron_mass_mₑ": 0.48, "electron_masses_by_direction_mₑ": {"in the ab plane": 0.37, "along c": 1.1}, "electron_density_of_states_mass_mₑ": 1.2, "effective_density_of_conduction_states_at_300_K_per_cm3": 3.2e+19, "conduction_bottom_at": "M", "distance_to_the_next_conduction_band_eV": 0.17, "hole_mass_mₑ": 1.0, "hole_masses_by_direction_mₑ": {"in the ab plane": 1.1, "along c": 1.0}, "hole_density_of_states_mass_mₑ": 6.4, "effective_density_of_valence_states_at_300_K_per_cm3": 4.1e+20, "valence_top_at": "near k = (0.2, 0.2, 0)", "distance_to_the_next_valence_band_eV": 0.0}, "ground_state": {"method": "r²SCAN+rVV10", "program": "dft", "energy_above_hull_meV_per_atom": 26, "magnetic_order": "none"}, "notes_on_the_results": {"notes": ["HSE06 puts the valence top near k = (0.14, 0, 0), so the holes' masses may differ from these.", "The remaining notes are on the crystal's structure and ground state.", "The crystal's relaxation moved far from the starting structure.", "The crystal lies 26 meV per atom above another structure of this formula, a measured one (COD 7038079) in space group P-3m1."]}, "run_times": {"this_property": ["r²SCAN+rVV10 single point with band energies (6 atoms, 98 k-points, bands at 32 k-points): 6 s on 4 vCPUs (AMD EPYC).", "r²SCAN+rVV10 single point with band energies, 5 runs (6 atoms, 98 k-points): from 7 s (bands at 247 k-points) to 13 s (bands at 320 k-points) on 16 vCPUs (AMD EPYC), summing to 47 s.", "BoltzTraP2, band interpolation and Boltzmann transport (6 atoms, 7 bands, 699 irreducible k-points): 29 s on 4 vCPUs (Intel Xeon).", "Together these used 15 vCPU-minutes."]}}